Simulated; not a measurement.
{"material": "amorphous Hf₉₀La₁₀ oxide", "family": "amorphous high-κ oxides", "design": {"base": "Hf", "second": "La", "second_percent": 10, "third": null, "third_percent": 0, "fourth": null, "fourth_percent": 0, "nitrogen": 0}, "nominal_atomic_percent": {"Hf": 30.51, "La": 3.39, "O": 66.1}, "method": "One cell of this glass, which learned potentials quenched from the melt and DFT then relaxed. One cell's values scatter about the glass's. Springs kept the hot anions from pairing. So fast a quench leaves more disorder than a real glass has, and the composition may really crystallise or unmix. VASP then calculated the cells in r²SCAN+rVV10 at one k-point, without spin. A cell counts as relaxed if no force is over 0.15 eV/Å. A learned potential proposes how the ions follow a strain or a field, and directions in which it slides are pinned. That can leave one cell's modulus a fifth too high. The moduli are Voigt's averages, an upper bound. Neighbours are counted within 1.32 times the cation's usual distance to its three nearest anions, and their means are over the cations. The mean bond length averages each kind of bond's median. The formation energy is from the elements' crystals and molecules, whose runs had their own cutoff and k-meshes, with no correction. The electrons' responses are plain r²SCAN's. The spectrum is of independent electrons on a finer mesh, with the empty bands raised by HSE06's shift. Tauc's line is fitted where α is 30,000 to 200,000 per cm, and no gap is given where it ends well below the cells' lowest transitions. The index is at 633 nm, from ε∞ in a finite field, with that spectrum's dispersion.", "check_against_measurements": {"summary": "Against measurements on dense films and bulk glasses of oxides and oxynitrides, this method's mean error, and its root-mean-square error in a change, were: density 1% low and 5% (45 cases); Young's modulus 18% low and 21% (29 cases); index 1% high and 3% (34 cases); dielectric constant κ 3% low and 37% (76 cases); Tauc gap 13% low and 23% (31 cases, and 1 with no value). Over amorphous materials of all sorts, they were 1% high and 2% for 50 bond lengths, and 1% high and 13% for 53 coordination numbers. No formation energy or thermal conductivity was compared.", "properties": {"density": {"bar": "met", "least_change_taken_as_resolved": "12%"}, "Young's modulus": {"bar": "missed, with an error in a change of 21% (23% among films), against a bar of 11% and 64% for predicting no change", "least_change_taken_as_resolved": "26%"}, "refractive index": {"bar": "missed, with an error in a change of 4.1% among films, against a bar of 3.5% and 19% for predicting no change", "least_change_taken_as_resolved": "7%"}, "dielectric constant κ": {"bar": "missed, with an error in a change of 37% (45% among films), against a bar of 15% and 90% for predicting no change", "least_change_taken_as_resolved": "57%"}, "Tauc gap": {"bar": "missed, with an error in a change of 23%, against a bar of 9% and 39% for predicting no change", "least_change_taken_as_resolved": "26%"}, "mean bond length": {"bar": "missed, with an error in a change of 2.7% among films, against a bar of 2% and 22% for predicting no change", "least_change_taken_as_resolved": "4%"}, "mean coordination number": {"bar": "missed, with an error in a change of 13% (15% among films), against a bar of 10% and 69% for predicting no change", "least_change_taken_as_resolved": "17%"}}}, "atoms_in_the_cell": {"Hf": 30, "La": 4, "O": 66}, "density_g_per_cm3": 8.902, "youngs_modulus_gpa": 121.809, "mean_coordination": 6.382, "mean_bond_length_angstrom": 2.15, "formation_energy_ev_per_atom": -3.731, "static_dielectric_constant": 19.201, "refractive_index": 2.069, "tauc_gap_ev": 5.601, "bulk_modulus_gpa": 108.816, "shear_modulus_gpa": 46.371, "electronic_dielectric_constant": 4.159, "hse06_gap_between_levels_at_gamma_ev": 5.584, "failures": [], "structure_from_the_learned_potential": {"cubic_cell_side_angstrom": 10.944, "positions_angstrom": {"Hf": [[3.34, 3.309, 4.428], [1.687, 9.087, 9.298], [9.706, 5.988, 1.691], [5.932, 4.626, 2.101], [5.065, 10.829, 3.378], [2.682, 9.155, 5.181], [0.63, 0.676, 5.831], [7.245, 9.076, 9.37], [2.965, 2.948, 1.149], [1.56, 1.258, 9.646], [10.908, 6.407, 9.492], [0.319, 6.488, 5.274], [6.008, 1.988, 5.901], [0.889, 3.748, 7.314], [9.127, 1.054, 7.779], [9.969, 8.873, 7.382], [3.293, 6.766, 7.637], [10.158, 3.267, 10.835], [0.251, 3.436, 3.847], [4.491, 10.679, 10.709], [7.131, 5.221, 10.033], [1.919, 6.047, 2.004], [7.263, 9.061, 1.928], [7.025, 2.068, 0.473], [4.517, 7.336, 0.069], [6.113, 5.224, 6.305], [4.157, 10.556, 7.416], [9.83, 10.743, 10.898], [8.149, 4.827, 4.229], [10.192, 8.824, 3.444]], "La": [[8.534, 1.045, 3.429], [4.227, 3.462, 8.708], [1.58, 0.128, 2.372], [6.822, 8.507, 5.429]], "O": [[10.541, 8.415, 9.44], [4.611, 3.782, 5.984], [2.93, 8.784, 7.58], [7.202, 3.558, 5.57], [8.278, 9.511, 0.196], [9.226, 3.153, 3.989], [9.219, 5.545, 10.623], [0.089, 4.277, 9.177], [7.753, 6.223, 5.708], [4.382, 1.614, 4.387], [4.979, 6.848, 6.5], [6.126, 0.757, 10.281], [7.988, 5.041, 2.165], [4.357, 6.286, 9.315], [8.319, 9.559, 3.736], [2.523, 4.93, 7.452], [0.464, 6.563, 0.622], [6.36, 4.642, 8.238], [8.897, 10.422, 9.003], [7.364, 1.523, 7.308], [0.602, 10.246, 7.868], [2.51, 0.019, 6.125], [7.265, 7.133, 9.49], [10.023, 8.118, 5.386], [2.462, 4.689, 0.57], [4.69, 9.687, 5.642], [3.456, 1.937, 10.406], [1.077, 2.215, 0.411], [10.335, 10.257, 1.984], [10.662, 4.064, 1.741], [9.953, 5.71, 3.768], [5.772, 8.977, 0.294], [3.234, 8.923, 10.731], [10.574, 2.141, 6.918], [10.911, 4.565, 5.726], [10.368, 1.527, 9.555], [0.731, 7.416, 3.186], [6.098, 6.142, 0.702], [3.249, 9.801, 3.409], [8.189, 3.301, 10.229], [0.017, 1.328, 3.995], [6.616, 0.476, 4.73], [6.741, 2.748, 2.334], [1.844, 7.053, 9.213], [5.794, 8.87, 3.259], [8.921, 7.766, 2.122], [0.93, 10.475, 10.734], [6.092, 5.298, 3.968], [4.742, 1.501, 7.423], [3.615, 6.901, 1.767], [3.019, 10.819, 9.158], [4.127, 3.85, 2.59], [1.816, 4.928, 3.748], [2.093, 2.378, 8.14], [5.753, 3.701, 0.017], [0.835, 9.889, 4.498], [5.456, 9.678, 8.672], [2.017, 2.432, 2.874], [2.158, 7.23, 5.667], [9.655, 10.745, 6.258], [7.984, 8.713, 7.449], [6.729, 0.084, 2.012], [1.679, 2.709, 5.45], [4.022, 0.521, 1.583], [10.724, 6.815, 7.407], [9.055, 1.484, 0.861]]}}, "structure_relaxed_by_dft": {"cubic_cell_side_angstrom": 10.913, "positions_angstrom": {"Hf": [[3.319, 3.33, 4.451], [1.676, 9.054, 9.246], [9.703, 5.994, 1.691], [5.894, 4.632, 2.108], [5.058, 10.836, 3.367], [2.679, 9.122, 5.147], [0.631, 0.661, 5.83], [7.21, 9.076, 9.356], [3.025, 2.873, 1.154], [1.545, 1.252, 9.607], [10.874, 6.374, 9.454], [0.316, 6.429, 5.245], [5.977, 2.007, 5.892], [0.863, 3.744, 7.288], [9.096, 1.045, 7.77], [9.925, 8.84, 7.344], [3.275, 6.755, 7.581], [10.136, 3.257, 10.832], [0.265, 3.403, 3.822], [4.47, 10.679, 10.631], [7.124, 5.213, 10.051], [1.92, 5.949, 1.96], [7.226, 9.029, 1.908], [7.0, 2.042, 0.549], [4.483, 7.323, 0.045], [6.139, 5.216, 6.321], [4.129, 10.548, 7.376], [9.795, 10.72, 10.889], [8.116, 4.794, 4.194], [10.157, 8.772, 3.434]], "La": [[8.526, 1.011, 3.476], [4.191, 3.51, 8.715], [1.566, 0.127, 2.366], [6.791, 8.484, 5.405]], "O": [[10.514, 8.38, 9.374], [4.624, 3.792, 5.986], [2.901, 8.763, 7.519], [7.211, 3.548, 5.569], [8.252, 9.491, 0.199], [9.213, 3.145, 3.909], [9.215, 5.529, 10.598], [0.089, 4.246, 9.162], [7.751, 6.209, 5.683], [4.372, 1.641, 4.386], [4.986, 6.832, 6.494], [6.175, 0.71, 10.276], [7.966, 5.032, 2.12], [4.341, 6.25, 9.265], [8.281, 9.497, 3.724], [2.505, 4.919, 7.383], [0.5, 6.525, 0.576], [6.371, 4.619, 8.253], [8.884, 10.378, 8.977], [7.34, 1.525, 7.288], [0.587, 10.238, 7.807], [2.508, 0.028, 6.087], [7.266, 7.126, 9.501], [10.011, 8.094, 5.373], [2.522, 4.614, 0.517], [4.673, 9.651, 5.619], [3.474, 1.877, 10.338], [1.104, 2.191, 0.434], [10.289, 10.229, 1.988], [10.717, 4.096, 1.751], [9.877, 5.731, 3.767], [5.749, 8.957, 0.286], [3.226, 8.924, 10.67], [10.548, 2.121, 6.921], [10.837, 4.515, 5.685], [10.323, 1.527, 9.555], [0.678, 7.339, 3.089], [6.047, 6.139, 0.703], [3.245, 9.811, 3.384], [8.155, 3.298, 10.276], [0.024, 1.309, 3.986], [6.587, 0.463, 4.745], [6.705, 2.759, 2.407], [1.849, 7.026, 9.168], [5.751, 8.867, 3.228], [8.879, 7.751, 2.078], [0.914, 10.435, 10.684], [6.067, 5.293, 3.979], [4.731, 1.514, 7.42], [3.573, 6.889, 1.741], [2.981, 10.785, 9.084], [4.082, 3.892, 2.613], [1.789, 4.929, 3.785], [2.077, 2.387, 8.115], [5.704, 3.662, 0.077], [0.832, 9.832, 4.475], [5.401, 9.674, 8.673], [2.034, 2.427, 2.881], [2.156, 7.203, 5.618], [9.6, 10.719, 6.23], [7.942, 8.689, 7.434], [6.73, 0.112, 2.009], [1.669, 2.689, 5.453], [4.034, 0.608, 1.57], [10.708, 6.741, 7.365], [9.04, 1.496, 0.909]]}}, "run_times": ["melt and quench on the learned potential PET-MAD-S 1.6, 3 runs (100 atoms): 3,372 to 4,160 s each on 4 vCPUs (Intel Xeon).", "r²SCAN+rVV10 relaxation in VASP, 6 runs (98 to 103 atoms): 392 to 851 s each on 16 vCPUs (AMD EPYC, Intel Xeon).", "r²SCAN response to a field in VASP, 4 runs (98 to 100 atoms): 1,758 to 3,308 s each on 16 vCPUs (AMD EPYC).", "r²SCAN+rVV10 force constants in VASP, 4 runs (98 to 100 atoms): 791 to 1,773 s each on 16 vCPUs (AMD EPYC, Intel Xeon).", "r²SCAN+rVV10 elastic constants in VASP, 6 runs (98 to 103 atoms): 1,070 to 2,668 s each on 16 vCPUs (AMD EPYC, Intel Xeon).", "HSE06 levels in VASP, 4 runs (98 to 100 atoms): 234 to 376 s each on 16 vCPUs (AMD EPYC, Intel Xeon).", "r²SCAN optical spectrum in VASP, 4 runs (98 to 100 atoms): 678 to 1,251 s each on 16 vCPUs (AMD EPYC, Intel Xeon).", "melt and quench on the learned potential PET-MAD-S 1.6 (with VASP's single points, to correct its pressure), 3 runs (98 to 103 atoms): 6,400 to 6,987 s each on 4 vCPUs (AMD EPYC)."]}